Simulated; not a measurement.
{"formula": "Ca2La3Bi3", "space_group": "P6_3/mcm", "property": "electric field gradients and quadrupole couplings", "method": {"name": "r²SCAN+rVV10", "program": "dft", "known_error": "In our tests on 74 crystals, none a known magnet or with a U, 83 quadrupole couplings lay typically 10% from the measured ones, but small ones can be far off, and in four salts with nearly degenerate d orbitals Fe's Mössbauer splittings were mostly 1.6 to 3 times too large."}, "notes": ["The gradients are for atoms at rest. Vzz is the tensor's principal value of largest size. A coupling is the size of eQVzz/h, for the isotope's tabulated quadrupole moment Q (Stone, IAEA, INDC(NDS)-0833, 2021, and for Bi arXiv:2503.19488). The gradients are calculated with harder PAW data than usual, which can change the gradients at elements other than Bi by about a tenth.", "Spin–orbit coupling is left out, which can move the gradients at and beside Bi. In our tests it moved some heavy elements' by next to nothing, and Bi's in Bi₂Se₃ by over half.", "The gradients are those of the magnetic state, whose order, uneven filling of the orbitals or slight distortion can give a site a gradient or an asymmetry that the structure's symmetry forbids. Where it makes a site's atoms differ, the largest is given. An NQR line leaves out the hyperfine field of that order, which would split it.", "The remaining notes are on the crystal's structure and ground state.", "r²SCAN+rVV10 can give a metal moments that are too large, or that the real one lacks, and can choose the wrong order."], "caution": "Some of these results are doubtful; see the notes after them.", "structure": {"cell": {"a": 9.479, "c": 6.794}, "sites": [["Ca", "4d", "1/3", "2/3", 0], ["La", "6g", 0.2467, 0, 0.25], ["Bi", "6g", 0.6067, 0, 0.25]], "relaxed_in": "r²SCAN+rVV10", "starting_structure": "a calculated one from the Alexandria database"}, "values": {"sites": {"Ca": {"Vzz_1e21_V_per_m2": 1.41, "asymmetry": 0.0, "isotope": "43Ca", "quadrupole_coupling_size_MHz": 1.39, "highest_NQR_line_MHz": 0.297}, "La": {"Vzz_1e21_V_per_m2": -5.54, "asymmetry": 0.44, "isotope": "139La", "quadrupole_coupling_size_MHz": 27.6, "highest_NQR_line_MHz": 5.8}, "Bi": {"Vzz_1e21_V_per_m2": -21.0, "asymmetry": 0.79, "Vzz_axis": "at right angles to c (towards a neighbouring La)", "isotope": "209Bi", "quadrupole_coupling_size_MHz": 214, "highest_NQR_line_MHz": 33.8}}}, "ground_state": {"method": "r²SCAN+rVV10", "program": "dft", "energy_above_hull_meV_per_atom": 56, "magnetic_order": "ferromagnetic"}, "notes_on_the_results": {"notes": ["By Löwdin's projections, Bi's p orbital along the axis of Vzz holds 1.29 electrons, and the two across it 1.29 each on average. These counts move charge from anions to cations, so they compare only between sites with like neighbours, and to about 0.03 electron. In our tests an imbalance of under 0.2 electron followed the gradient poorly.", "At Ca and La, a coarser mesh of k-points may change the gradient by up to a quarter, or by 0.04 × 10²¹ V/m² where it is small."]}, "run_times": {"this_property": ["r²SCAN+rVV10 single point with electric field gradients, 2 runs (16 atoms, spin-polarised, 800 eV cutoff): 2.2 min (216 k-points) and 2.9 min (490 k-points) on 16 vCPUs (AMD EPYC).", "r²SCAN+rVV10 single point (16 atoms, 288 k-points, spin-polarised): 77 s on 16 vCPUs (AMD EPYC).", "Together these used 1.7 vCPU-hours."]}}